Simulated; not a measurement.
{"formula": "Ni9Pd2Pt", "space_group": "P4/mmm", "property": "magnetic ground state among collinear orders", "method": {"name": "r²SCAN", "program": "dft", "known_error": "On metals of V to Ni other than oxides and halides in our tests, it told rightly whether a magnet has a net moment or is an antiferromagnet in 82 of 96, made strong magnets' net moments 14% too large on average, and gave moments to 13 of 22 that have no magnetic order. Its competing phases and elements may have used any of our builds. Put on one zero, their energies agreed within 0.13 meV per atom in nine of ten, but about one magnetic run in fifty ended in another state."}, "notes": ["The moments are spins alone, and a site's is that within a sphere whose radius is about 0.4 of its atom's shortest bond.", "A label such as Ni1 counts that element's sites, in the structure's order.", "The values with spin–orbit coupling rest on a further run, with no atom moved and the spins started along c. All the others leave it out.", "Moments that are too large can reverse the polarisation's sign, as they do in iron.", "In our tests r²SCAN made most magnetic metals' net moments too large, a few by over half. A weak moment can be several times too large, and even a large one may not be real."], "caution": "Some of these results are doubtful; see the notes after them.", "values": {"magnetic_order": "ferromagnetic", "kind_of_order_is_decided_in_this_method": true, "net_moment_μB_per_formula_unit": 8.36, "magnetisation_T": 0.69, "site_moments_μB": {"Ni1": 0.87, "Ni2": 0.9, "Ni3": 0.9, "Ni4": 0.89, "Pd": 0.3, "Pt": 0.38}, "spin_polarisation_at_fermi_level_percent": -77, "with_spin_orbit": {"sizes_of_spin_moments_μB": {"Ni": 0.91, "Pd": 0.31, "Pt": 0.39}, "net_spin_moment_μB_per_formula_unit": 8.52}, "without_it_on_the_same_k_points": {"sizes_of_spin_moments_μB": {"Ni": 0.92, "Pd": 0.32, "Pt": 0.39}, "net_spin_moment_μB_per_formula_unit": 8.62}, "list_of_orders": [{"order": "parallel spins", "energy_meV_per_magnetic_atom": 0}, {"order": "spins opposed in all of the Ni3–Ni4 pairs at 2.55 Å, all of the Ni2–Ni4 pairs at 3.60 Å and none of the Ni3–Ni3 pairs at 3.62 Å", "energy_meV_per_magnetic_atom": 60}, {"order": "spins opposed in half of the Ni3–Ni4 pairs at 2.55 Å, all of the Ni2–Ni4 pairs at 3.60 Å and all of the Ni3–Ni3 pairs at 3.62 Å (0.7 μB on Ni and no moment on Pt)", "energy_meV_per_magnetic_atom": 94}]}, "structure": {"cell": {"a": 3.616, "c": 10.826}, "sites": [["Ni", "1a", 0, 0, 0], ["Ni", "2e", 0, 0.5, 0.5], ["Ni", "2g", 0, 0, 0.3333], ["Ni", "4i", 0, 0.5, 0.1668], ["Pd", "2h", 0.5, 0.5, 0.3342], ["Pt", "1c", 0.5, 0.5, 0]], "relaxed_in": "r²SCAN", "starting_structure": "a calculated one from the Alexandria database"}, "ground_state": {"method": "r²SCAN", "program": "dft", "energy_above_hull_meV_per_atom": 28}, "notes_on_the_results": {"notes": ["By their coarse meshes of k-points, the list's energies can be several meV off.", "The polarisation is averaged over about 0.1 eV, and is negative since it favours the minority spin.", "This is the lowest state found from 28 collinear starts. The list's distances and energies, per Ni, are from rougher runs with fewer k-points, on the structure relaxed from parallel spins. With the two compared states relaxed and with the full k-points, the best other state lies 56 meV per Ni higher. The list leaves out further states, from +94 up."]}}